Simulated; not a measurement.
{"material": "amorphous Hf₃₃Al₂₄La₂₃Y₂₀ oxynitride with 35% N", "family": "amorphous high-κ oxides", "design": {"base": "Hf", "second": "La", "second_percent": 23, "third": "Y", "third_percent": 20, "fourth": "Al", "fourth_percent": 24, "nitrogen": 35}, "nominal_atomic_percent": {"Al": 9.93, "Hf": 13.65, "La": 9.52, "N": 20.52, "O": 38.11, "Y": 8.27}, "method": "The learned potential PET-MAD-S 1.6 cooled 6 melts of about 100 atoms (starting temperature 4200 to 4500 K) at 93 to 99 K/ps, with its pressure corrected to DFT's, to 45% of their starting temperature, and then to 300 K in a few ps. r²SCAN+rVV10 then relaxed each glass's atoms and volume at 0 K. Springs kept the hot anions from pairing. So fast a quench leaves more disorder than a real glass has, and the composition may really crystallise or unmix. VASP then calculated the cells in r²SCAN+rVV10 at one k-point, without spin. A cell counts as relaxed if no force is over 0.15 eV/Å. A learned potential proposes how the ions follow a strain or a field, and directions in which it slides are pinned. That can leave one cell's modulus a fifth too high. The moduli are Voigt's averages, an upper bound. Neighbours are counted within 1.32 times the cation's usual distance to its three nearest anions, and their means are over the cations. The mean bond length averages each kind of bond's median. The formation energy is from the elements' crystals and molecules, whose runs had their own cutoff and k-meshes, with no correction. The electrons' responses are plain r²SCAN's. The spectrum is of independent electrons on a finer mesh, with the empty bands raised by HSE06's shift. Tauc's line is fitted where α is 30,000 to 200,000 per cm, and no gap is given where it ends well below the cells' lowest transitions. The index is at 633 nm, from ε∞ in a finite field, with that spectrum's dispersion.", "check_against_measurements": {"summary": "Against measurements on dense films and bulk glasses of oxides and oxynitrides, this method's mean error, and its root-mean-square error in a change, were: density 1% low and 5% (45 cases); Young's modulus 18% low and 21% (29 cases); index 1% high and 3% (34 cases); dielectric constant κ 3% low and 37% (76 cases); Tauc gap 13% low and 23% (31 cases, and 1 with no value). Over amorphous materials of all sorts, they were 1% high and 2% for 50 bond lengths, and 1% high and 13% for 53 coordination numbers. No formation energy or thermal conductivity was compared.", "properties": {"density": {"bar": "met", "least_change_taken_as_resolved": "12%"}, "Young's modulus": {"bar": "missed, with an error in a change of 21% (23% among films), against a bar of 11% and 64% for predicting no change", "least_change_taken_as_resolved": "26%"}, "refractive index": {"bar": "missed, with an error in a change of 4.1% among films, against a bar of 3.5% and 19% for predicting no change", "least_change_taken_as_resolved": "7%"}, "dielectric constant κ": {"bar": "missed, with an error in a change of 37% (45% among films), against a bar of 15% and 90% for predicting no change", "least_change_taken_as_resolved": "57%"}, "Tauc gap": {"bar": "missed, with an error in a change of 23%, against a bar of 9% and 39% for predicting no change", "least_change_taken_as_resolved": "26%"}, "mean bond length": {"bar": "missed, with an error in a change of 2.7% among films, against a bar of 2% and 22% for predicting no change", "least_change_taken_as_resolved": "4%"}, "mean coordination number": {"bar": "missed, with an error in a change of 13% (15% among films), against a bar of 10% and 69% for predicting no change", "least_change_taken_as_resolved": "17%"}}}, "density_g_per_cm3": {"mean": 6.588, "standard_error": 0.045, "cells": 6}, "youngs_modulus_gpa": {"mean": 108.824, "standard_error": 3.609, "cells": 6}, "refractive_index": {"mean": 2.196, "standard_error": 0.009, "cells": 4}, "static_dielectric_constant": {"mean": 20.102, "standard_error": 0.792, "cells": 4}, "tauc_gap_ev": {"mean": 3.544, "standard_error": 0.062, "cells": 4}, "mean_coordination": {"mean": 5.538, "standard_error": 0.052, "cells": 6}, "mean_bond_length_angstrom": {"mean": 2.211, "standard_error": 0.008, "cells": 6}, "formation_energy_ev_per_atom": {"mean": -2.878, "standard_error": 0.008, "cells": 6}, "reuss_lower_bound_on_youngs_modulus_gpa": 96.796, "neighbours": {"Al": {"N": {"number": 1.576, "median_distance_angstrom": 1.86}, "O": {"number": 2.525, "median_distance_angstrom": 1.794}}, "Hf": {"N": {"number": 2.707, "median_distance_angstrom": 2.111}, "O": {"number": 2.805, "median_distance_angstrom": 2.111}}, "La": {"N": {"number": 1.596, "median_distance_angstrom": 2.539}, "O": {"number": 4.912, "median_distance_angstrom": 2.469}}, "N": {"Al": {"number": 0.756, "median_distance_angstrom": 1.86}, "Hf": {"number": 1.805, "median_distance_angstrom": 2.111}, "La": {"number": 0.74, "median_distance_angstrom": 2.539}, "Y": {"number": 0.902, "median_distance_angstrom": 2.395}}, "O": {"Al": {"number": 0.656, "median_distance_angstrom": 1.794}, "Hf": {"number": 1.013, "median_distance_angstrom": 2.111}, "La": {"number": 1.233, "median_distance_angstrom": 2.469}, "Y": {"number": 0.846, "median_distance_angstrom": 2.299}}, "Y": {"N": {"number": 2.265, "median_distance_angstrom": 2.395}, "O": {"number": 3.918, "median_distance_angstrom": 2.299}}}, "spectrum": {"note": "Near and below the gap it includes the defect states that so fast a quench leaves.", "photon_energy_ev": [2.5, 3.0, 3.5, 4.0, 4.5, 5.0, 5.5, 6.0, 6.5], "epsilon_2": [0.0, 0.0, 0.014, 0.299, 1.107, 2.115, 3.104, 3.757, 4.326]}, "notes_on_the_results": {"remarks": ["HSE06's highest filled and lowest empty levels at Γ, which may be a defect's, lie 3.24, 3.58, 3.28, 3.72 eV apart in the cells. It puts the six levels on each side of the gap 0.84 eV further apart, on average, than r²SCAN does.", "Tauc's line is fitted to the cells' mean r²SCAN spectrum of independent electrons, raised by that much, where α is 30,000 to 200,000 cm⁻¹. α first reaches 10,000 cm⁻¹ at 3.80 eV and 100,000 cm⁻¹ at 4.55 eV.", "The cells' own indices are 2.193, 2.171, 2.210, 2.208, and those cells' mean density is 6.574 g/cm³."]}, "run_times": ["melt and quench on the learned potential PET-MAD-S 1.6 (with VASP's single points, to correct its pressure), 6 runs (97 to 104 atoms): 6,064 to 10,354 s each on 4 vCPUs (AMD EPYC).", "r²SCAN+rVV10 relaxation in VASP, 6 runs (97 to 104 atoms): 412 to 1,745 s each on 16 vCPUs (AMD EPYC, Intel Xeon).", "r²SCAN response to a field in VASP, 4 runs (97 to 104 atoms): 1,541 to 4,096 s each on 16 vCPUs (AMD EPYC, Intel Xeon).", "r²SCAN+rVV10 force constants in VASP, 4 runs (97 to 104 atoms): 954 to 1,669 s each on 16 vCPUs (AMD EPYC).", "r²SCAN+rVV10 elastic constants in VASP, 6 runs (97 to 104 atoms): 1,031 to 1,891 s each on 16 vCPUs (AMD EPYC, Intel Xeon).", "HSE06 levels in VASP, 4 runs (97 to 104 atoms): 275 to 507 s each on 16 vCPUs (AMD EPYC, Intel Xeon).", "r²SCAN optical spectrum in VASP, 4 runs (97 to 104 atoms): 1,121 to 1,322 s each on 16 vCPUs (AMD EPYC, Intel Xeon)."]}